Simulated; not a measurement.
{"fragment": "CCCC", "formula": "C4", "face": "δ-Ni₂Si(100)", "about": "Part of a survey of atoms and small clusters of C, B, Si and P, some with N or O, which a precursor or co-reactant might leave in the thermal atomic layer deposition of Ni2Si on itself. The slab was cut from the crystal at rev-vdW-DF2's lattice (a = 5.016, b = 3.715, c = 7.040 Å), and is 6.9 Å thick, with its lowest 44% of atoms held and Ni outermost. In rev-vdW-DF2 it had the lowest surface energy, by only 1 to 3%, of 57 endings of 9 low-index faces that aren't polar, each in its smallest cell, at chemical potentials midway between those of the film's equilibria with its two neighbouring solids. In rev-vdW-DF2's tests of this slab with Cl, CO and an adatom, a finer k-mesh than the energies' moved an energy of adsorption by up to 0.007 eV (0.5%), a wider cell (where the site was the same) by 0.009 eV (0.7%), and more held layers by 0.07 eV (5.0%), where the percentages are of those energies' mean size. The film is taken to be this form of the crystal, though it may grow in another, or be amorphous.", "method": "Plane-wave PAW DFT. rev-vdW-DF2 made the structures and vibrations, from starts that learned potentials proposed, and r²SCAN+rVV10, optB88-vdW and RPBE are single points on those structures. optB88-vdW is close kin to rev-vdW-DF2, so their agreement shows little, and RPBE has no dispersion, so it binds large fragments too weakly. A star marks what is adsorbed. Each fragment is alone in its cell on a clean face, where a film that grows is crowded and rough. Energies are electronic, with no zero-point energy unless they say so. The slab is Ni48Si24, with its lowest 32 atoms held, in a cell of 1.05 nm² by 22.5 Å, with a dipole correction. Its k-mesh is 2×2 shifted for structures and 3×3 for energies, which are extrapolated from a Gaussian smearing of 0.2 eV. Each energy had a search for lower electronic states. rev-vdW-DF2's also tested for a magnet, and the other methods have spin only where it found one. Free molecules and solids were relaxed in rev-vdW-DF2 too, in cells and meshes of their own, and each method has one cutoff for them and the slab. Atoms count as bonded within 1.22 times the sum of their covalent radii plus 0.1 Å, and hollows of different stacking aren't told apart. Wavenumbers are with the slab held still, so by the reduced mass the stretch of a bond to one of its atoms is too low, by up to about half where that atom is much the lighter.", "search": "The learned potential PET-MAD relaxed 112 starts, which were made by docking it at random sites. It then tried 64 changes to the lowest. Another learned potential relaxed 144 more starts. DFT relaxed 5 of the proposed structures.", "known_errors": ["Against 9 binding energies of H, O and small molecules on Ru, Rh and Ir, derived from measurements, the mean absolute error was 0.33 eV (29% of the mean size) in rev-vdW-DF2, 0.49 (43%) in r²SCAN+rVV10, 0.33 (29%) in optB88-vdW and 0.29 (25%) in RPBE. In rev-vdW-DF2, all of them were too strong. RPBE's error is mostly that of NH₃ and two alkanes, which it binds too weakly or not at all. In rev-vdW-DF2, 7 differences between them of over 0.2 eV (0.61 on average) were 25% off, and 100% had the right sign. So rev-vdW-DF2 missed our pass mark (0.2 eV and 25%, with differences under 50% off and 85% right in sign). Trends between faces are barely tested. No measured case had a halogen, a precursor or a large ligand, or was on Mo or a compound.", "No measured case had B, Si, P, a bare cluster or a C–C scission, and the error in an energy of formation grows with each atom.", "A random 75 early fragments were searched again, about three times as hard and from another seed. In rev-vdW-DF2 that found a state over 0.1 eV lower (3% of a mean formation energy) in 6 of them, by at most 0.8 eV. The larger ones among them had had about 50 to 65 starts on PET-MAD, where later ones have 112."], "formation_energy_eV": {"reaction": "4 CH4(g) → CCCC* + 8 H2(g)", "rev-vdW-DF2": 7.93, "r²SCAN+rVV10": 8.55, "optB88-vdW": 7.93, "RPBE": 8.92, "range": "0.99 eV, 12% of their mean size (0.62 eV without RPBE)", "signs": "agree"}, "formation_energy_per_atom_eV": {"rev-vdW-DF2": 1.98, "r²SCAN+rVV10": 2.14, "optB88-vdW": 1.98, "RPBE": 2.23}, "in_rev-vdW-DF2": {"bonded": "C to 2 Ni; C to 1 Ni; C to 1 Si; C to 1 Ni and 1 Si", "bonds_to_the_slab_Å": {"C1–Ni(s)": [1.87, 2.11], "C2–Ni(s)": [2.13], "C3–Si(s)": [2.25], "C4–Ni(s)": [1.86], "C4–Si(s)": [2.04]}, "own_bonds_Å": {"C1–C2": 1.29, "C2–C3": 1.35, "C3–C4": 1.29}, "bader_charge_e": -1.27, "bader_charges_e": {"C1": -0.22, "C2": -0.27, "C3": -0.33, "C4": -0.45}, "work_function_eV": {"clean": 4.95, "with_it": 5.3}, "d_band_centre_of_the_bonded_atoms_when_clean_eV": -1.43, "largest_move_of_a_slab_atom_Å": 0.2, "wavenumbers_cm-1": "83 196 257 296 331 397 422 448 472 965 1705 1825", "poses_and_their_eV_above_it_on_the_structures_mesh": [["C to 2 Ni; C to 1 Ni; C to 1 Si; C to 1 Ni and 1 Si", 0.0], ["C to 2 Ni; C to 1 Ni (×2); C to 1 Ni and 1 Si", 0.17], ["C to 1 Ni and 1 Si; C to 1 Ni (×2); C to 2 Ni", 0.2], ["C to 2 Ni and 1 Si; C to 1 Ni; C to 2 Ni", 0.21], ["C to 2 Ni and 1 Si; C to 1 Ni (×3)", 0.33]], "structure_Å": "C1 0.00 0.00 1.27; C2 0.87 0.93 1.46; C3 1.80 1.90 1.46; C4 2.68 2.82 1.22; Ni(s) 0.63 0.65 -0.63; Ni(s) -1.03 -1.11 0.18; Si(s) 2.22 2.33 -0.71; Ni(s) 3.72 3.91 0.14"}, "run_times": ["a search for a fragment's poses with the learned potential PET-MAD (76 atoms): 392 s on 16 vCPUs (Intel Xeon).", "relaxations with a learned potential, and not DFT (76 atoms): 10 s on one shared H100.", "rev-vdW-DF2 relaxation of a slab, 6 runs (72 to 76 atoms): 23 to 271 s each on 16 vCPUs (AMD EPYC, Intel Xeon).", "rev-vdW-DF2 single point on a slab, with a search for lower electronic states, 3 runs (72 to 76 atoms): 21 to 246 s each on 16 vCPUs (AMD EPYC).", "r²SCAN+rVV10 single point on a slab, with a search for lower electronic states, 2 runs (72 to 76 atoms): 89 to 377 s each on 16 vCPUs (AMD EPYC, Intel Xeon).", "optB88-vdW single point on a slab, with a search for lower electronic states, 2 runs (72 to 76 atoms): 32 to 43 s each on 16 vCPUs (AMD EPYC).", "RPBE single point on a slab, with a search for lower electronic states, 2 runs (72 to 76 atoms): 26 to 33 s each on 16 vCPUs (AMD EPYC).", "rev-vdW-DF2 force constants of an adsorbate by finite differences in the DFT code (76 atoms): 976 s on 16 vCPUs (Intel Xeon)."]}